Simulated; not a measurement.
{"formula": "CrSeBr", "space_group": "P3m1", "property": "magnetic ground state among collinear orders", "method": {"name": "r²SCAN+rVV10", "program": "dft", "known_error": "On insulators without a U in our tests, it told rightly whether a magnet has a net moment or is an antiferromagnet in 124 of 135, missed measured ordered moments by 0.4 μB on average, and gave an order to 9 of 22 that really have none. Its competing phases and elements may have used any of our builds. Put on one zero, their energies agreed within 0.13 meV per atom in nine of ten, but about one magnetic run in fifty ended in another state."}, "notes": ["The moments are spins alone, and a site's is that within a sphere whose radius is about 0.4 of its atom's shortest bond.", "Without a U, the gap in r²SCAN+rVV10 of a compound with moments on an open d shell can be several times too narrow."], "caution": "Some of these results are doubtful; see the notes after them.", "values": {"magnetic_order": "ferromagnetic", "kind_of_order_is_decided_in_this_method": true, "net_moment_μB_per_formula_unit": 3.0, "magnetisation_T": 0.5, "site_moments_μB": {"Cr": 2.95, "Se": -0.17}, "list_of_orders": [{"order": "parallel spins", "energy_meV_per_magnetic_atom": 0}, {"order": "spins opposed in none of the Cr–Cr pairs at 3.61 Å, all at 6.16 Å and none at 6.25 Å", "energy_meV_per_magnetic_atom": 0.8}, {"order": "spins opposed in 1/3 of the Cr–Cr pairs at 3.61 Å, all at 6.16 Å and 2/3 at 6.25 Å", "energy_meV_per_magnetic_atom": 41}, {"order": "spins opposed in 2/3 of the Cr–Cr pairs at 3.61 Å, all at 6.16 Å and 1/3 at 6.25 Å", "energy_meV_per_magnetic_atom": 81}]}, "structure": {"cell": {"a": 3.606, "c": 6.159}, "sites": [["Cr", "1a", 0, 0, 0], ["Se", "1b", "1/3", "2/3", 0.2175], ["Br", "1c", "2/3", "1/3", 0.7431]], "relaxed_in": "r²SCAN+rVV10", "starting_structure": "a calculated one from the Alexandria database"}, "ground_state": {"method": "r²SCAN+rVV10", "program": "dft", "energy_above_hull_meV_per_atom": 0}, "notes_on_the_results": {"notes": ["By their coarse meshes of k-points, the list's energies can be several meV off.", "This is the lowest state found from 12 collinear starts. The list's distances and energies, per Cr, are from rougher runs with fewer k-points, on the structure relaxed from parallel spins. With the two compared states relaxed and with the full k-points, the best other state lies 0.9 meV per Cr higher. The gap depends on the magnetic order: on the k-points of the final runs in r²SCAN+rVV10, an order with opposed spins at +0.9 meV per Cr has a gap about 0.3 eV wider than the given order's. The list leaves out further states, from +81 up."]}}